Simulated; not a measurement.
{"formula": "CrSbS4", "space_group": "C2/m", "property": "magnetocrystalline anisotropy and orbital moments", "method": {"name": "r²SCAN with spin–orbit coupling, in the projected form, by second variation", "program": "dft", "known_error": "On insulators with first-row d³ or high-spin d⁵ ions in our tests, it missed the measured anisotropy by up to 0.35 meV per magnetic atom. On eight of those in the DFT code, second variation missed by up to 0.13 meV, which was half of that crystal's measured value, and gave the wrong sign for one with a tiny anisotropy. r²SCAN has no unique form for spins that can tilt. On 60 random magnets with small cells, in the DFT code but with older PAW data and coarser k-meshes, the spin–orbit part in its multicollinear form, which we trust less, differed from the projected form's by a median of 21%, and had the other sign for 6. In the projected form, second variation came within 10% of self-consistent runs for 56 of the 58 of those that had both."}, "notes": ["The anisotropy is for 0 K, and includes the dipolar energy. We haven't tested the orbital moments against measurements.", "An element's sites are numbered as they come in the structure.", "The remaining notes are on the crystal's structure and ground state.", "Without a U, the gap in r²SCAN+rVV10 of a compound with moments on an open d shell can be several times too narrow.", "r²SCAN+rVV10 can choose the wrong magnetic order, or give one to a crystal that really has none."], "caution": "Some of these results are doubtful; see the notes after them.", "structure": {"cell": {"a": 13.066, "b": 3.55, "c": 6.092, "beta": 116.8}, "sites": [["Cr", "2a", 0, 0, 0], ["Sb", "2d", 0, 0.5, 0.5], ["S", "4i", 0.1233, 0, 0.8015], ["S", "4i", 0.3851, 0, 0.7304]], "relaxed_in": "r²SCAN+rVV10", "starting_structure": "a calculated one from the Open Quantum Materials Database"}, "values": {"anisotropy_constant_MJ_per_m3": 0.0074, "anisotropy_energy_meV_per_magnetic_atom": 0.0059, "easy_axis": "b", "hard_axis": "[1 0 0.31]", "direction_is_clear_of_the_known_error": false, "orbital_moments_μB": {"spins along b": {"Cr": -0.018}, "spins along [0.15 0 1]": {"Cr": -0.019}}}, "ground_state": {"method": "r²SCAN+rVV10", "program": "dft", "energy_above_hull_meV_per_atom": 19, "magnetic_order": "antiferromagnetic"}, "notes_on_the_results": {"notes": ["In the calculated order, spins are parallel out to 3.55 Å, and opposed in all of the Cr–Cr pairs at 6.09 Å and in none at 6.77 Å. The real crystal's pattern can be another.", "Spin–orbit coupling is added to the collinear state by second variation. In r²SCAN the spin moments within atomic spheres are Cr ±2.67, S1 ±0.05, S2 ±0.08 μB. Without spin–orbit coupling, and on a rough k-mesh, the gap is about 0.6 eV.", "The easiest direction comes out as b. Spins along [0.15 0 1] cost 0.0059 meV per magnetic atom more, and along [1 0 0.31], the hardest, 0.0372. The barrier between the first two is K = 0.0074 MJ/m³, to within about 0.0001 from the k-points and their smearing. K is less than semilocal functionals usually miss by in an insulator, so which direction is easier isn't settled.", "In meV per magnetic atom, the energy along [0.15 0 1] less that along b is made of −0.036 from spin–orbit coupling in second variation and +0.042 from the dipolar fields between the atoms (without a sample's shape). Half the change in each element's spin–orbit energy is Cr −0.038, Sb +0.004, S −0.002. That splits what two elements cause together equally between them, and would add up to the first part if second order were exact.", "Orbital moments are means over a site's atoms, projected on orthogonalised (Löwdin) atomic orbitals, in second variation, and positive where parallel to the atom's spin.", "The dipolar part is summed over the spin density of the run without spin–orbit coupling. It leaves out each atom's field on itself, taking an atom to be all the points that lie nearest to it. With touching spheres as the atoms, it would be +0.040 meV per magnetic atom, in place of +0.042.", "In its projected form, r²SCAN sees the spin density only along the direction that is being tested, so a tilt of the spins away from that direction has no exchange field.", "The finest k-mesh has 640 points, with a smearing of 0.05 eV. The directions are compared by their free energies at that smearing. The PAW data and the cutoff, of 528 eV, are the defaults of the DFT code."]}, "run_times": {"this_property": ["r²SCAN single point (12 atoms, 80 k-points, spin-polarised): 30 s on 4 vCPUs (Intel Xeon).", "NumPy and SciPy, dipolar sum over the spin density: 10 s on 4 vCPUs (Intel Xeon).", "r²SCAN single point with force-theorem magnetic anisotropy, continued from the converged state, 2 runs (12 atoms, 80 k-points, spin-polarised): 77 s and 5.2 min (640-point k-mesh for the non-self-consistent bands) on 4 vCPUs (Intel Xeon).", "Together these used 29 vCPU-minutes."]}}